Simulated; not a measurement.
{"series": "recombinative desorption, as the site changes (reaction: Cl* + H* → HCl(g); crystal: Ge; face: (001)-2×1; cover of the other sites: H; strain: strained by −1.5% in its plane)", "what_changes": "the site", "about": "These values are gathered from the members' own records, and the series may have further members that aren't given here. A pair of members is compared in the methods that have both. The methods disagree on it if two put it in opposite orders, each by more than any stated margin, and it's otherwise too close to tell if one is within that margin. Signs are counted likewise. A percentage is null where the mean size is within the margin. Agreement between methods doesn't show that they're right.", "quantities": [{"quantity": "the barrier from the lowest earlier minimum on the surface to the saddle, in eV", "methods_and_checks": ["Plane-wave PAW DFT on slabs in the DFT code, with no zero-point terms. A learned potential proposed the structures, r²SCAN+rVV10 converged them, and any other method is a single point on those. This sort of step missed our check against measurements. Against 6 measured barriers to the desorption of H₂ from Si, Ge and diamond, and of HCl and HBr from Ge, with zero-point terms added and the lowest of our mechanisms for each, r²SCAN+rVV10 was off by 0.33 eV on average (15% of their mean size), and too high in 4. On the same structures the error was 0.34 eV (15%) in HSE06-D3(BJ), 0.43 eV (19%) in rev-vdW-DF2, 0.49 eV (21%) in RPBE. Of 8 differences over 0.3 eV between those cases, r²SCAN+rVV10 had the right sign in 8, and was off by 0.63 eV (39%) on average. Most of the references rest on desorption peaks with an assumed prefactor, and are uncertain by about 15%. The largest misses, on diamond, are each for one mechanism. RPBE has no dispersion term, so can put a state that dispersion binds, as it does a large adsorbed molecule, far too high. The methods' agreement is therefore also counted without it. A value “on a cluster” is a hybrid's on the slab, corrected to the named method on a cluster that is cut from it, and so isn't independent of that hybrid's."], "members": [{"member": "at neighbouring atoms of two dimers in one row (Ge–Cl and Ge–H)", "note": "The path rises with no saddle."}, {"member": "at the two atoms of one dimer (Ge–Cl and Ge–H)", "r²SCAN+rVV10": 1.79, "HSE06-D3(BJ)": 1.77, "rev-vdW-DF2": 1.48, "RPBE": 1.5, "ωB97M-V on a cluster": 1.93}, {"member": "with both atoms from the first of two neighbouring top atoms that aren't dimerised (GeH–Cl and GeH–H)", "r²SCAN+rVV10": 1.89, "CCSD(T) on a cluster": 2.15, "HSE06-D3(BJ)": 1.98, "rev-vdW-DF2": 1.63, "RPBE": 1.59, "ωB97M-V": 2.19}, {"member": "with one atom from each of two neighbouring top atoms that aren't dimerised (GeH–Cl and GeH–H)", "note": "Its value was withheld."}], "agreement": {"margin": 0.03, "all methods but RPBE and ωB97M-V on a cluster and CCSD(T) on a cluster": {"on_each_member's_sign": {"agree": 2, "disagree": 0}, "on_each_pair's_order": {"agree": 1, "disagree": 0}}, "all methods": {"on_each_member's_sign": {"agree": 2, "disagree": 0}, "on_each_pair's_order": {"agree": 1, "disagree": 0}}, "HSE06-D3(BJ) against r²SCAN+rVV10": {"on_each_member's_sign": {"agree": 2, "disagree": 0}, "on_each_pair's_order": {"agree": 1, "disagree": 0}, "mean_difference": 0.035, "mean_absolute_difference_as_percent_of_the_mean_size": 3.0, "mean_absolute_difference_in_changes_between_members_as_percent_of_their_mean_size": 110.0}, "rev-vdW-DF2 against r²SCAN+rVV10": {"on_each_member's_sign": {"agree": 2, "disagree": 0}, "on_each_pair's_order": {"agree": 1, "disagree": 0}, "mean_difference": -0.285, "mean_absolute_difference_as_percent_of_the_mean_size": 15.5, "mean_absolute_difference_in_changes_between_members_as_percent_of_their_mean_size": 50.0}, "RPBE against r²SCAN+rVV10": {"on_each_member's_sign": {"agree": 2, "disagree": 0}, "on_each_pair's_order": {"agree": 1, "disagree": 0}, "mean_difference": -0.295, "mean_absolute_difference_as_percent_of_the_mean_size": 16.0, "mean_absolute_difference_in_changes_between_members_as_percent_of_their_mean_size": 10.0}}}, {"quantity": "the largest rise on the whole way from the reactants to the products, any desorption included, in eV", "methods_and_checks": ["Plane-wave PAW DFT on slabs in the DFT code, with no zero-point terms. A learned potential proposed the structures, r²SCAN+rVV10 converged them, and any other method is a single point on those. This sort of step missed our check against measurements. Against 6 measured barriers to the desorption of H₂ from Si, Ge and diamond, and of HCl and HBr from Ge, with zero-point terms added and the lowest of our mechanisms for each, r²SCAN+rVV10 was off by 0.33 eV on average (15% of their mean size), and too high in 4. On the same structures the error was 0.34 eV (15%) in HSE06-D3(BJ), 0.43 eV (19%) in rev-vdW-DF2, 0.49 eV (21%) in RPBE. Of 8 differences over 0.3 eV between those cases, r²SCAN+rVV10 had the right sign in 8, and was off by 0.63 eV (39%) on average. Most of the references rest on desorption peaks with an assumed prefactor, and are uncertain by about 15%. The largest misses, on diamond, are each for one mechanism. RPBE has no dispersion term, so can put a state that dispersion binds, as it does a large adsorbed molecule, far too high. The methods' agreement is therefore also counted without it. A value “on a cluster” is a hybrid's on the slab, corrected to the named method on a cluster that is cut from it, and so isn't independent of that hybrid's."], "members": [{"member": "at neighbouring atoms of two dimers in one row (Ge–Cl and Ge–H)", "note": "No saddle was found.", "r²SCAN+rVV10": 2.36, "HSE06-D3(BJ)": 2.36, "rev-vdW-DF2": 1.91, "RPBE": 1.91, "ωB97M-V on a cluster": 2.45}, {"member": "at the two atoms of one dimer (Ge–Cl and Ge–H)", "r²SCAN+rVV10": 2.11, "HSE06-D3(BJ)": 2.08, "rev-vdW-DF2": 1.7, "RPBE": 1.5, "ωB97M-V on a cluster": 2.15}, {"member": "with both atoms from the first of two neighbouring top atoms that aren't dimerised (GeH–Cl and GeH–H)", "r²SCAN+rVV10": 1.89, "CCSD(T) on a cluster": 2.15, "HSE06-D3(BJ)": 1.98, "rev-vdW-DF2": 1.63, "RPBE": 1.59, "ωB97M-V": 2.19}, {"member": "with one atom from each of two neighbouring top atoms that aren't dimerised (GeH–Cl and GeH–H)", "note": "Its value was withheld."}], "agreement": {"margin": 0.03, "all methods but RPBE and ωB97M-V on a cluster and CCSD(T) on a cluster": {"on_each_member's_sign": {"agree": 3, "disagree": 0}, "on_each_pair's_order": {"agree": 3, "disagree": 0}}, "all methods": {"on_each_member's_sign": {"agree": 3, "disagree": 0}, "on_each_pair's_order": {"agree": 2, "disagree": 1}}, "HSE06-D3(BJ) against r²SCAN+rVV10": {"on_each_member's_sign": {"agree": 3, "disagree": 0}, "on_each_pair's_order": {"agree": 3, "disagree": 0}, "mean_difference": 0.02, "mean_absolute_difference_as_percent_of_the_mean_size": 1.9, "mean_absolute_difference_in_changes_between_members_as_percent_of_their_mean_size": 25.5}, "rev-vdW-DF2 against r²SCAN+rVV10": {"on_each_member's_sign": {"agree": 3, "disagree": 0}, "on_each_pair's_order": {"agree": 3, "disagree": 0}, "mean_difference": -0.373, "mean_absolute_difference_as_percent_of_the_mean_size": 17.6, "mean_absolute_difference_in_changes_between_members_as_percent_of_their_mean_size": 40.4}, "RPBE against r²SCAN+rVV10": {"on_each_member's_sign": {"agree": 3, "disagree": 0}, "on_each_pair's_order": {"agree": 2, "disagree": 1}, "mean_difference": -0.453, "mean_absolute_difference_as_percent_of_the_mean_size": 21.4, "mean_absolute_difference_in_changes_between_members_as_percent_of_their_mean_size": 66.0}, "ωB97M-V on a cluster against r²SCAN+rVV10": {"on_each_member's_sign": {"agree": 2, "disagree": 0}, "on_each_pair's_order": {"agree": 1, "disagree": 0}, "mean_difference": 0.065, "mean_absolute_difference_as_percent_of_the_mean_size": 2.9, "mean_absolute_difference_in_changes_between_members_as_percent_of_their_mean_size": 20.0}}}, {"quantity": "the reaction energy, in eV", "methods_and_checks": ["Plane-wave PAW DFT on slabs in the DFT code, with no zero-point terms. A learned potential proposed the structures, r²SCAN+rVV10 converged them, and any other method is a single point on those. This sort of step missed our check against measurements. Against 6 measured barriers to the desorption of H₂ from Si, Ge and diamond, and of HCl and HBr from Ge, with zero-point terms added and the lowest of our mechanisms for each, r²SCAN+rVV10 was off by 0.33 eV on average (15% of their mean size), and too high in 4. On the same structures the error was 0.34 eV (15%) in HSE06-D3(BJ), 0.43 eV (19%) in rev-vdW-DF2, 0.49 eV (21%) in RPBE. Of 8 differences over 0.3 eV between those cases, r²SCAN+rVV10 had the right sign in 8, and was off by 0.63 eV (39%) on average. Most of the references rest on desorption peaks with an assumed prefactor, and are uncertain by about 15%. The largest misses, on diamond, are each for one mechanism. RPBE has no dispersion term, so can put a state that dispersion binds, as it does a large adsorbed molecule, far too high. The methods' agreement is therefore also counted without it. A value “on a cluster” is a hybrid's on the slab, corrected to the named method on a cluster that is cut from it, and so isn't independent of that hybrid's."], "members": [{"member": "at neighbouring atoms of two dimers in one row (Ge–Cl and Ge–H)", "r²SCAN+rVV10": 2.36, "HSE06-D3(BJ)": 2.36, "rev-vdW-DF2": 1.91, "RPBE": 1.64, "ωB97M-V on a cluster": 2.45}, {"member": "at the two atoms of one dimer (Ge–Cl and Ge–H)", "r²SCAN+rVV10": 2.11, "HSE06-D3(BJ)": 2.08, "rev-vdW-DF2": 1.7, "RPBE": 1.41, "ωB97M-V on a cluster": 2.15}, {"member": "with both atoms from the first of two neighbouring top atoms that aren't dimerised (GeH–Cl and GeH–H)", "r²SCAN+rVV10": 1.46, "CCSD(T) on a cluster": 1.59, "HSE06-D3(BJ)": 1.48, "rev-vdW-DF2": 1.15, "RPBE": 0.8, "ωB97M-V": 1.59}, {"member": "with one atom from each of two neighbouring top atoms that aren't dimerised (GeH–Cl and GeH–H)", "r²SCAN+rVV10": 0.54, "HSE06-D3(BJ)": 0.56, "rev-vdW-DF2": 0.48, "RPBE": 0.09, "ωB97M-V on a cluster": 0.58}], "agreement": {"margin": 0.03, "all methods but RPBE and ωB97M-V on a cluster and CCSD(T) on a cluster": {"on_each_member's_sign": {"agree": 4, "disagree": 0}, "on_each_pair's_order": {"agree": 6, "disagree": 0}}, "all methods": {"on_each_member's_sign": {"agree": 4, "disagree": 0}, "on_each_pair's_order": {"agree": 6, "disagree": 0}}, "HSE06-D3(BJ) against r²SCAN+rVV10": {"on_each_member's_sign": {"agree": 4, "disagree": 0}, "on_each_pair's_order": {"agree": 6, "disagree": 0}, "mean_difference": 0.0025, "mean_absolute_difference_as_percent_of_the_mean_size": 1.1, "mean_absolute_difference_in_changes_between_members_as_percent_of_their_mean_size": 2.8}, "rev-vdW-DF2 against r²SCAN+rVV10": {"on_each_member's_sign": {"agree": 4, "disagree": 0}, "on_each_pair's_order": {"agree": 6, "disagree": 0}, "mean_difference": -0.307, "mean_absolute_difference_as_percent_of_the_mean_size": 19.0, "mean_absolute_difference_in_changes_between_members_as_percent_of_their_mean_size": 20.8}, "RPBE against r²SCAN+rVV10": {"on_each_member's_sign": {"agree": 4, "disagree": 0}, "on_each_pair's_order": {"agree": 6, "disagree": 0}, "mean_difference": -0.632, "mean_absolute_difference_as_percent_of_the_mean_size": 39.1, "mean_absolute_difference_in_changes_between_members_as_percent_of_their_mean_size": 13.9}, "ωB97M-V on a cluster against r²SCAN+rVV10": {"on_each_member's_sign": {"agree": 3, "disagree": 0}, "on_each_pair's_order": {"agree": 3, "disagree": 0}, "mean_difference": 0.0567, "mean_absolute_difference_as_percent_of_the_mean_size": 3.4, "mean_absolute_difference_in_changes_between_members_as_percent_of_their_mean_size": 2.7}}}]}